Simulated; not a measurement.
{"formula": "Mg6IrAu5", "space_group": "Cmmm", "property": "plasma frequency and Fermi velocity", "method": {"name": "r²SCAN", "program": "The DFT code and BoltzTraP2 26.3.1", "known_error": "In our tests on 28 metals, its plasma frequencies missed the measured ones by 13% in the median and were mostly too high, most of all in the magnets Fe and FeSn, at 1.7 and 2.6 times the measured."}, "notes": ["BoltzTraP2 interpolated the bands from 3210 irreducible k-points. The sums over the Fermi surface are at 300 K, without spin–orbit coupling. The plasma frequency is Drude's, unscreened. All electrons are taken to have one mean free path λ, which isn't calculated. Correlations that make electrons heavier are left out."], "values": {"plasma_frequency_eV": 6.73, "rms_fermi_velocity_1e5_m_per_s": 9.72, "resistivity_times_mean_free_path_1e-16_ohm_m2": 11.0, "lowest_plasma_frequency_eV": 6.23, "highest_plasma_frequency_eV": 7.01, "resistivity_times_mean_free_path_along_best_axis_1e-16_ohm_m2": 10.3, "resistivity_times_mean_free_path_along_worst_axis_1e-16_ohm_m2": 12.1}, "structure": {"cell": {"a": 4.65, "b": 14.008, "c": 6.25}, "sites": [["Mg", "4k", 0, 0, 0.2432], ["Mg", "8n", 0, 0.3379, 0.2441], ["Ir", "2b", 0.5, 0, 0], ["Au", "2c", 0.5, 0, 0.5], ["Au", "4i", 0, 0.1652, 0], ["Au", "4j", 0, 0.171, 0.5]], "relaxed_in": "r²SCAN", "starting_structure": "a calculated one from the Alexandria database"}, "ground_state": {"method": "r²SCAN", "program": "dft", "energy_above_hull_meV_per_atom": 20, "magnetic_order": "none"}, "notes_on_the_results": {"notes": ["The plasma frequency is 7.01 eV along a, 6.93 along b and 6.23 along c, with a root mean square of 6.73. On their own k-mesh, these sums have 0.31 states per eV and atom at the Fermi level.", "The resistivity times λ is 10.3 × 10⁻¹⁶ Ω m² along a, 10.7 along b and 12.1 along c, with a harmonic mean of 11.0."]}, "run_times": {"this_property": ["r²SCAN single point with band energies, 12 runs (12 atoms, 216 k-points): from 12 s (bands at 80 k-points) to 34 s (bands at 1,070 k-points) on 16 vCPUs, summing to 4.4 min.", "BoltzTraP2, band interpolation and Boltzmann transport, 4 runs (12 atoms, 8 bands): from 18 s (478 irreducible k-points) to 24 s (80 irreducible k-points) on 4 vCPUs (AMD EPYC), summing to 88 s.", "BoltzTraP2, band interpolation and Boltzmann transport (12 atoms, 8 bands, 3,210 irreducible k-points): 49 s on 32 vCPUs (AMD EPYC).", "Together these used 1.7 vCPU-hours."]}}